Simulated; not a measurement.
{"compound": "Os(CO)4Cl2", "formula": "C4Cl2O4Os", "g_per_mol": 373.2, "ligands_with_charges_guessed_from_their_bond_lengths": {"CO": "[C-]#[O+], bound by 1 C", "Cl": "[Cl-], bound by 1 Cl"}, "crystal": "The start is a measured structure (Hirva et al., 2006, Inorganica Chimica Acta 359 853; COD 1528576). As it's used here, it's in C2/c and is made of molecules, with 2 C4Cl2O4Os in a primitive cell.", "method": "Plane-wave PAW DFT in VASP 6.6.1, at 520 eV, without spin–orbit coupling. rev-vdW-DF2 relaxed the crystal, with its cell and in its starting symmetry unless a mode at Γ proved clearly unstable, and the free molecule. r²SCAN-D4, r²SCAN+rVV10 and, in all but the dearest crystals, PBE0-D4 are single points on those structures. The compound is taken to stay this crystal and to evaporate whole: melting, other crystal forms, the loss of a ligand and decomposition weren't calculated, so a value doesn't show that it can be sublimed. Each molecule is in a cube that keeps it over 9 Å from its images, with a dipole correction. The crystal's k-mesh is 3×3×2 for its energies, in a primitive cell of 6.1×6.1×11.7 Å. PBE0's exact exchange is cut off at 7 Å in both phases. No larger or smaller molecule was tried in the vapour. Every method shares rev-vdW-DF2's harmonic vibrations. The crystal has no thermal expansion or disorder, which overstates the entropy of sublimation and the pressure. The gas is ideal, with one conformer and any mirror image. Above its melting point the real pressure is the liquid's, which is lower. The vibrations come from finite differences, of 0.007 Å in the gas and 0.007 Å in the crystal, in a cell of 88 atoms at one k-point, with Phonopy and no dipole–dipole correction. Imaginary modes count as real, and none as under 8 cm⁻¹.", "known_errors": ["In a check against measurements, rev-vdW-DF2 met our marks for enthalpies and temperatures, but missed our mark for changes between like compounds. They're mostly halides, carbonyls, cyclopentadienyls and β-diketonates, with no amide or alkoxide. Some vibrations, single points and gases' shapes were redone after its first scores.", "On 69 measured crystals the enthalpy's mean error was 13% in rev-vdW-DF2, 13% in r²SCAN-D4, 19% in r²SCAN+rVV10 and 11% in PBE0-D4, with biases of +8%, +3%, +17% and +3%. Part of that is the measurements', as two of one compound differ by 13% on average, in the 39 that have several. In rev-vdW-DF2 the change between 92 like pairs was off by 14 kJ/mol (81% of its mean size), with the right sign in 40 of the 53 changes of 10 kJ/mol or more.", "On 29, the kelvins at which a measured pressure is reached were off by 8%, 12%, 8% and 12%, in that order of methods, and the pressures by a mean 1.0, 1.6, 1.0 and 1.7 powers of ten. For the 16 metal-organics, hypothetical packings included, log10 of the calculated pressure over the measured one averaged +1.2, +1.9, +0.1 and +2.4, and 9 M(acac)3's entropies of sublimation were 12 to 20% too high, which r²SCAN+rVV10's high enthalpies offset.", "Hypothetical packings were off by 24% in 25 enthalpies and 15% in 6 temperatures, in rev-vdW-DF2. The worst temperature, ZrBr4's, was off by -44%.", "A second DFT program, our DFT code, repeated 44 early crystals' static energies on the same structures. It differed by a mean 1.5% in r²SCAN+rVV10, but was always lower in rev-vdW-DF2: by 4 to 7% for compounds with carbon, and by up to 18% for halides.", "In small crystals, 680 eV (six tested) or finer grids (five) moved the static energies by 0.6% at most. Another 3 Å on the least vacuum and the mesh's least repeat (eleven) moved them by up to 0.3%, or 2% in SbI3. A larger cell for the vibrations moved six crystals' entropies by up to 1.6%, and their lowest optical modes by up to 7%, but in 39 whose first cell had forces of over 0.04 eV/Å it moved the entropy by up to 6%, and in 17 of those a low mode by 10 to 58%. ", "For a random 30 early molecules of over 35 atoms, a longer search of the gas's shapes, from another seed, gained at most 0.6 kJ/mol (0.3% of the static energy). "], "spin": {"net_unpaired_electrons": "0", "about": "No other spin of the crystal's own molecule was calculated."}, "sublimation": [{"change": "Os(CO)4Cl2, crystal → Os(CO)4Cl2, gas", "static_energy_kJ_per_mol": {"rev-vdW-DF2": 91.0, "r²SCAN-D4": 93.8, "r²SCAN+rVV10": 103.7, "PBE0-D4": 100.7, "range": "12.7 kJ/mol, 13% of their mean size"}, "enthalpy_at_298_K_kJ_per_mol": {"rev-vdW-DF2": 85.8, "r²SCAN-D4": 88.5, "r²SCAN+rVV10": 98.4, "PBE0-D4": 95.5, "range": "12.6 kJ/mol, 14% of their mean size"}, "entropy_at_298_K_and_1_bar_J_per_mol_K": 206, "zero_point_change_kJ_per_mol": -3.3}], "vapour_pressure_over_the_crystal": {"°C": [0, 25, 50, 100], "log10_Pa": {"r²SCAN-D4": [-1.1, 0.3, 1.5, 3.4], "r²SCAN+rVV10": [-3.0, -1.5, -0.1, 2.0], "PBE0-D4": [-2.5, -0.9, 0.4, 2.4]}, "K_at_which_it_is_133_Pa_(1_Torr)": {"rev-vdW-DF2": 328, "r²SCAN-D4": 339, "r²SCAN+rVV10": 377, "PBE0-D4": 366, "range": "49 K, 14% of their mean size"}}, "parts_of_the_first_static_energy_kJ_per_mol": {"parting_the_rigid_molecules_in_rev-vdW-DF2": 99.4, "their_relaxing_in_the_gas_in_rev-vdW-DF2": -8.4, "the_D4_term_of_r²SCAN-D4": 43.9, "the_D4_term_of_PBE0-D4": 84.2}, "in_rev-vdW-DF2": {"mean_bonds_Å": {"measured": {"Os–Cl": 2.423, "Os–C": 1.955}, "relaxed_crystal": {"Os–Cl": 2.442, "Os–C": 1.952}, "gas": {"Os–Cl": 2.422, "Os–C": 1.95}}, "crystal": {"density_g_per_cm3": 3.126, "short_contacts_between_molecules_Å": {"O···O": 2.79, "O···C": 3.07, "Cl···C": 3.51, "Os···Cl": 4.33}, "lowest_optical_modes_at_Γ_cm-1": "26 28 40 49 53 60 74 81 89 95 97 101", "space_group": "C2/c", "hall_symbol": "-C 2yc", "cell_Å_and_degrees": [6.646, 10.296, 11.658, 90.0, 96.355, 90.0], "fractional_sites": "Os 0.5000 0.9293 0.2500; Cl 0.6276 0.1006 0.1324; O 0.6413 0.7180 0.0915; O 0.0680 0.9344 0.1125; C 0.5911 0.7988 0.1505; C 0.2286 0.9342 0.1595"}, "gas": {"Os(CO)4Cl2": {"search": "The learned potential OrbMol-v2 relaxed 24 shaken starts, with any groups turned, and no other isomer tried. DFT relaxed the shape that it has in the crystal's start, and the potential's lowest. They ended within 0.3 kJ/mol.", "ligand_atoms_at_bonding_distance": "Os has 4 C and 2 Cl", "dipole_D": 4.02, "symmetry_within_0.3_Å": {"symmetry_number": 2}, "lowest_modes_cm-1": "65 72 72 74 86 89 89 102 135 304 326 359", "structure_Å": "Os -0.036 -0.106 0.031; Cl 1.659 1.441 0.806; Cl -0.657 1.504 -1.669; O 0.874 -2.037 2.244; O -2.231 -1.954 -1.075; O 2.139 -0.998 -2.027; O -1.956 1.536 1.869; C 0.527 -1.317 1.410; C -1.405 -1.264 -0.654; C 1.331 -0.717 -1.264; C -1.272 0.893 1.213"}}}, "run_times": ["r²SCAN single point on a molecule, to choose its spin, in VASP (11 atoms): 56 s on 16 vCPUs (AMD EPYC).", "rev-vdW-DF2 relaxation of a crystal and its cell in VASP (22 atoms): 305 s on 16 vCPUs (Intel Xeon).", "rev-vdW-DF2 force constants of a crystal by finite differences in VASP (88 atoms): 2,073 s on 16 vCPUs (Intel Xeon).", "phonons and free energies from the force constants, in Phonopy (22 atoms): 4 s on 4 vCPUs (Intel Xeon).", "single points on a crystal, up to r²SCAN+rVV10, in VASP (22 atoms): 177 s on 16 vCPUs (AMD EPYC).", "single points on a crystal, up to PBE0, in VASP (22 atoms): 1,647 s on 16 vCPUs (AMD EPYC).", "rev-vdW-DF2 single point on a molecule in its crystal's shape, in VASP (11 atoms): 88 s on 16 vCPUs (AMD EPYC).", "a search of a molecule's shapes, with the learned potential OrbMol-v2 (11 atoms): 22 s on 8 vCPUs (AMD EPYC).", "rev-vdW-DF2 relaxation of a molecule in VASP, 2 runs (11 atoms): 594 to 596 s each on 16 vCPUs (Intel Xeon).", "rev-vdW-DF2 force constants of a molecule by finite differences in VASP (11 atoms): 1,100 s on 16 vCPUs (Intel Xeon).", "single points on a molecule, up to r²SCAN+rVV10, in VASP (11 atoms): 163 s on 16 vCPUs (AMD EPYC).", "single points on a molecule, up to PBE0, in VASP (11 atoms): 105 s on 16 vCPUs (Intel Xeon)."]}